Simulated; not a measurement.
{"formula": "Ca2RhB", "space_group": "R3m", "property": "electric field gradients and quadrupole couplings", "method": {"name": "r²SCAN+rVV10", "program": "dft", "known_error": "In our tests on 74 crystals, 83 quadrupole couplings of various elements lay typically 10% from the measured ones, and within 25% four times in five, though small ones can be far off."}, "notes": ["The gradients are for atoms at rest. Vzz is the tensor's principal value of largest size. A coupling is the size of eQVzz/h, for the isotope's tabulated quadrupole moment Q (Stone, IAEA, INDC(NDS)-0833, 2021). A site's number counts its element's sites in the structure's order."], "caution": "Some of these results are doubtful; see the notes after them.", "values": {"sites": {"Ca1": {"Vzz_1e21_V_per_m2": -2.36, "asymmetry": 0.0, "isotope": "43Ca", "quadrupole_coupling_size_MHz": 2.33, "highest_NQR_line_MHz": 0.499}, "Ca2": {"Vzz_1e21_V_per_m2": -2.34, "asymmetry": 0.0, "isotope": "43Ca", "quadrupole_coupling_size_MHz": 2.31, "highest_NQR_line_MHz": 0.495}, "Rh": {"Vzz_1e21_V_per_m2": -0.23, "asymmetry": 0.0}, "B": {"Vzz_1e21_V_per_m2": 1.19, "asymmetry": 0.0, "Vzz_axis": "along c", "isotope": "11B", "quadrupole_coupling_size_MHz": 1.17, "highest_NQR_line_MHz": 0.586}}}, "structure": {"cell": {"a": 3.674, "c": 22.962}, "sites": [["Ca", "3a", 0, 0, 0], ["Ca", "3a", 0, 0, 0.1805], ["Rh", "3a", 0, 0, 0.4234], ["B", "3a", 0, 0, 0.757]], "relaxed_in": "r²SCAN+rVV10", "starting_structure": "a calculated one from the Alexandria database"}, "ground_state": {"method": "r²SCAN+rVV10", "program": "dft", "energy_above_hull_meV_per_atom": 69, "magnetic_order": "none"}, "notes_on_the_results": {"notes": ["By Löwdin's projections, B's p orbital along the axis of Vzz holds 0.82 electrons, and the two across it 0.85 each on average. These counts move charge from anions to cations, so they compare only between sites with like neighbours, and to about 0.03 electron. In our tests an imbalance of under 0.2 electron followed the gradient poorly.", "At Ca1, Ca2 and Rh, a coarser mesh of k-points may change the gradient by up to a quarter, or by 0.04 × 10²¹ V/m² where it is small."]}, "run_times": {"this_property": ["r²SCAN+rVV10 single point with electric field gradients, 2 runs (4 atoms): 13 s (5,324 k-points) and 33 s (10,800 k-points) on 16 vCPUs (Intel Xeon).", "r²SCAN+rVV10 single point (4 atoms, 2,700 k-points): 59 s on 4 vCPUs (Intel Xeon).", "Together these used 16 vCPU-minutes."]}}